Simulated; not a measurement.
{"formula": "Ba3Ir2O9", "space_group": "R-3c", "property": "electronic permittivity and Born charges", "method": {"name": "HSE06 perturbation theory, with the ions held, on the structure from r²SCAN, in its magnetic order", "program": "dft", "known_error": "In our tests of HSE06 on 15 magnetic insulators, beside four in which it gave no value or didn't finish, the electronic permittivity was typically 6% from the measured one, and no crystal's mean error was much over 10%, except in two compounds of Eu, whose values were 20 and 51% too high, but no tested crystal had a moment on a 4d or 5d metal."}, "notes": ["The indices and the reflectance, at normal incidence, hold well below the gap and above the vibrations, and the polarisability is by Clausius and Mossotti's relation. A single permittivity is a mean over directions, and the single index and the reflectance follow from the mean electronic permittivity. The principal indices are listed lowest first, and the birefringence is their spread.", "Tensors have x along a and y in the plane of a and b, and a Born tensor is that of the atom at its site's listed position, with a row for each direction of the field. An element's sites are numbered in the structure's order.", "The structure's stability wasn't tested in HSE06.", "The values leave out spin–orbit coupling.", "The remaining notes are on the crystal's structure and ground state.", "With spin–orbit coupling a gap in r²SCAN is usually too narrow, so it needn't be nearer the real one than the gap without.", "The magnetic orders were compared without spin–orbit coupling, which is strong on Ir, and can change which is lowest.", "r²SCAN can choose the wrong magnetic order, or give one to a crystal that really has none."], "caution": "Some of these results are doubtful; see the notes after them.", "structure": {"cell": {"a": 10.042, "c": 14.025}, "sites": [["Ba", "18e", 0.3361, 0, 0.25], ["Ir", "12c", 0, 0, 0.1498], ["O", "18e", 0.852, 0, 0.25], ["O", "36f", 0.0013, 0.1635, 0.4127]], "relaxed_in": "r²SCAN", "starting_structure": "a calculated one from the Alexandria database"}, "values": {"electronic_permittivity": 4.9, "refractive_index": 2.21, "principal_refractive_indices": [2.162, 2.162, 2.315], "birefringence": 0.154, "reflectance_below_the_gap": 0.143, "electronic_polarisability_Å3_per_formula_unit": 27.6, "electronic_permittivity_tensor": [[4.67, 0, 0], [0, 4.67, 0], [0, 0, 5.36]], "born_charges_e": [{"site": "Ba", "mean": 3.06, "tensor": [[3.19, 0, 0], [0, 3.35, 0.17], [0, -0.36, 2.64]]}, {"site": "Ir", "mean": 4.21, "tensor": [[3.87, 0.08, 0], [-0.08, 3.87, 0], [0, 0, 4.88]]}, {"site": "O1", "mean": -2.05, "tensor": [[-2.29, 0, 0], [0, -1.17, 0.01], [0, 0.04, -2.69]]}, {"site": "O2", "mean": -1.91, "tensor": [[-1.64, 0.83, 0.33], [0.74, -2.48, -0.52], [0.52, -0.89, -1.6]]}]}, "ground_state": {"method": "r²SCAN", "program": "dft", "energy_above_hull_meV_per_atom": 0, "magnetic_order": "antiferromagnetic"}, "notes_on_the_results": {"notes": ["Where the gap without exact exchange is narrow or closed, as it is here, HSE06's electronic permittivity can be far off.", "The remaining notes are on the crystal's structure and ground state.", "Without a U, the gap in r²SCAN of a compound with moments on an open d shell can be several times too narrow."]}, "run_times": {"this_property": ["HSE06 single point (28 atoms, 3×3×3 k-mesh, spin-polarised): 1.7 min on 16 vCPUs (AMD EPYC).", "HSE06 DFPT permittivity and Born charges with their ground state (28 atoms, 3×3×3 k-mesh, spin-polarised): 26 min on 32 vCPUs (AMD EPYC).", "Together these used 15 vCPU-hours."]}}